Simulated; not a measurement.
{"formula": "Mn2Au5", "space_group": "C2/m", "property": "orbital make-up of the electronic states", "method": {"name": "r²SCAN, with Löwdin's projections of the states", "program": "our DFT code", "known_error": "In our tests on 61 crystals, our DFT code and VASP agreed within 0.05 eV on a centre and 1 point on a share nine times in ten, but another choice of orbitals often changes a share by 10 to 60% of itself, and typically moves a centre by 0.1 eV, or by 0.3 for an early metal's d and 0.7 for a metal's p."}, "notes": ["Our DFT code projects the states on free atoms' orbitals, made orthogonal by Löwdin's method, and our own script averages over energy, so counts and shares are approximate.", "A shell's centre is the mean energy of the middle 80% of its filled states, over all its element's atoms, and its marks are the means around their 10% and 90% points. Its count includes its share of the bonds, so a formally empty shell has one too.", "Energies are from the Fermi level, and states are counted down to −12 eV. A shell may have gaps between its marks, so its centre is a mean and needn't be a level. Weight in a distant band can pull a mark far out, and the centre too.", "Densities of states are of both spins, and are converged to about 5%, except beside narrow peaks and in dips. Those at the Fermi level are averaged over about 0.1 eV, so beside a steep edge they take in its tail.", "These states are calculated without spin–orbit coupling, which would split Au 5d.", "The remaining notes are on the crystal's structure and ground state.", "r²SCAN can give a metal moments that are too large, or that the real one lacks, and can choose the wrong order."], "caution": "Some of these results are doubtful; see the notes after them.", "structure": {"cell": {"a": 9.293, "b": 3.929, "c": 6.519, "beta": 97.79}, "sites": [["Mn", "4i", 0.4245, 0, 0.2837], ["Au", "2a", 0, 0, 0], ["Au", "4i", 0.1359, 0, 0.4287], ["Au", "4i", 0.2842, 0, 0.8543]], "relaxed_in": "r²SCAN", "starting_structure": "a measured one from the Crystallography Open Database"}, "values": {"filled_shells": {"Mn 3d": {"electrons_per_atom": 5.5, "centre_eV": -3.54, "lower_mark_eV": -5.6, "upper_mark_eV": -1.9}, "Au 5d": {"electrons_per_atom": 9.7, "centre_eV": -4.79, "lower_mark_eV": -6.6, "upper_mark_eV": -2.8}}, "states_at_the_fermi_level_per_eV_per_atom": 0.25, "mean_states_per_eV_per_atom_in_ranges_from_the_fermi_level": {"−1.5 to 0 eV": 0.33, "−0.3 to 0 eV": 0.27, "0 to 0.3 eV": 0.25, "0 to 1.5 eV": 0.4}, "shares_at_the_fermi_level_percent": {"Mn 3d": 27, "Au 5d": 14, "the rest": 59}, "states_at_the_fermi_level_per_eV_per_atom_of_its_element": {"Mn 3d": 0.24, "Au 5d": 0.047}}, "ground_state": {"method": "r²SCAN", "program": "our DFT code", "energy_above_hull_meV_per_atom": 7, "magnetic_order": "antiferromagnetic"}, "notes_on_the_results": {"notes": ["Within 1.5 eV of the Fermi level the density of states, per eV and atom and averaged over about 0.1 eV, is highest (0.87) at the upper end of that range. Within 1.5 eV of the Fermi level it is lowest (0.25) at +0.05 eV.", "The rest of the states lies in shells that aren't named, such as most elements' outer s, or in no orbital, as between the atoms. At the Fermi level it is so large that the named shells are a poor description. Most metals' empty p shells aren't projected on, so their neighbours' counts and shares take in part of that weight."]}, "run_times": {"this_property": ["Our DFT code, r²SCAN single point with density of states (7 atoms, 600 k-points, 3,240-point k-mesh for the density of states, spin-polarised): 3.7 min on 16 vCPUs (AMD EPYC)."]}}